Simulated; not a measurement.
{"formula": "Rb3HCl2", "space_group": "P-3m1", "property": "refractive index and optical absorption", "method": {"name": "r²SCAN+rVV10 by independent particles, moved to HSE06's gap, without excitons, local fields, phonons or spin–orbit coupling", "program": "dft", "known_error": "In our tests on 54 crystals with direct gaps over 1.2 eV, it missed the refractive index measured below the gap by 3% on average, while Abbe numbers were about a quarter too high, and absorption near the edge was often only half the measured."}, "notes": ["The onsets rest on HSE06's gap, which is too narrow in such halides, and leave out excitons, which lower a real edge and so take back part of that error. In our tests on five, that gap lay from 1.5 eV under the measured edge of absorption to 0.3 above it.", "The remaining notes are on the crystal's structure and ground state.", "The gap in r²SCAN+rVV10 is typically 20 to 30% too narrow, by our tests."], "values": {"refractive_index_at_long_wavelengths": 1.56, "electronic_permittivity": 2.45, "refractive_index_at_589_nm": 1.59, "birefringence_at_long_wavelengths": 0.002, "birefringence_at_589_nm": 0.002, "abbe_number": 33, "onset_of_direct_absorption_at_1_per_μm_eV": 4.96, "onset_above_band_gap_eV": 0.52, "onset_of_direct_absorption_at_10_per_μm_eV": 5.18, "direct_absorption_at_589_nm_per_μm": 0, "efficiency_of_an_ideal_solar_cell_0.5_μm_thick_by_direct_absorption_percent": 0.0}, "structure": {"cell": {"a": 4.497, "c": 11.082}, "sites": [["Rb", "1a", 0, 0, 0], ["Rb", "2d", "1/3", "2/3", 0.3531], ["H", "1b", 0, 0, 0.5], ["Cl", "2d", "1/3", "2/3", 0.8235]], "relaxed_in": "r²SCAN+rVV10", "starting_structure": "a calculated one from the Open Quantum Materials Database"}, "ground_state": {"method": "r²SCAN+rVV10", "program": "dft", "energy_above_hull_meV_per_atom": 12, "magnetic_order": "none"}, "notes_on_the_results": {"notes": ["Every transition is moved up by 0.71 eV, which makes the least direct gap 4.93 eV, as in HSE06. The band gap in HSE06 is 4.44 eV, and without phonons nothing is absorbed between the two.", "The transition across r²SCAN+rVV10's least direct gap, at A, is allowed: its Kane energy 2|p|²/m is 1.69 eV, as a mean over polarisations (0.00 across c and 5.1 along c).", "Some polarisation reaches 1 per μm at 4.93 eV, and at 5.10 eV all of them do, a spread of 0.17 eV. By axis, it is first reached at 5.10 eV across c and 4.93 eV along c.", "Up to 12 eV, the mean ε₂, smoothed by 0.1 eV, has peaks of 2.0 at 5.6 eV, 2.6 at 8.6 eV and 2.3 at 9.3 eV."]}, "run_times": {"this_property": ["HSE06 single point with band energies (6 atoms, 36 k-points, bands at 3 k-points): 5 s on 16 vCPUs (AMD EPYC).", "r²SCAN+rVV10 single point with independent-particle optics (6 atoms, 144 k-points, 56 bands, k·p interpolation between the k-points): 23 s on 4 vCPUs (Intel Xeon).", "r²SCAN+rVV10 single point with independent-particle optics (6 atoms, 144 k-points, 1 k-point for the optics, 17 empty bands): 18 s on 4 vCPUs (Intel Xeon).", "Together these used 4.1 vCPU-minutes."]}}